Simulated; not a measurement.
{"molecule": "WF4(NH2)", "what": "The cross section and rate for the ionisation of amidotetrafluorotungsten by electrons, with its polarisability, in the gas", "formula": "H2F4NW", "ligands": {"NH2": "amido"}, "about": "Each species is calculated as one molecule in vacuum, in its lowest form found. Molecules are chosen to fill series, and some have never been made.", "series": ["The ions of MF4(NH2), in the gas", "The ions of WF4X, in the gas", "The ions of WFₙ(NH2), in the gas"], "method": {"structure": "The lowest form found of the neutral, a doublet, from starts that the learned potential OrbMol-v2 proposed. It was relaxed in ωB97X-D3(BJ), in PySCF.", "cross_section": "The binary-encounter-Bethe (BEB) model of Kim and Rudd (Phys. Rev. A 50, 3954), a formula with no fitted constant, on the binding and kinetic energies of Hartree–Fock orbitals from PySCF 2.15.1. Those are in def2-TZVP. The level with the largest share (99%) of the orbital that ωB97X-D3(BJ)'s ion lacks is moved to ωB97M-V's vertical ionisation energy, as is any that lies above that, and the others keep Hartree–Fock's energies, which are often too deep. The rates depend strongly on those levels, so they're rougher than the peak. It's the total over all the ions that a collision gives, but leaves out excitation followed by autoionisation. Orbitals of like energies are listed together. Atoms beyond Ne have that basis uncontracted, and SBKJC core potentials, after Huo and Kim (Chem. Phys. Lett. 319, 576). Ionisation from those cores is left out.", "on_G₀W₀'s_levels": "The same sum, on ωB97X-D3(BJ)'s orbitals in that basis, with their binding energies from PySCF's G₀W₀ (density-fitted, by analytic continuation), and with no level moved. Each estimates a band of the photoelectron spectrum, without spin–orbit coupling, though beyond about 20 eV a real band often breaks up into satellites. Levels that DFT puts deeper than 40 eV only keep DFT's energies, and are marked so. A level's make-up is Löwdin's, in the free atoms' orbitals. Each spin has levels of its own, which only roughly stand for the ion's multiplets.", "dipole_and_polarisability": "ωB97M-V without its VV10 term, in PySCF, with all electrons in x2c-TZVPPall and diffuse functions. The polarisability is the electronic part alone, from the dipole in small static fields."}, "checks_against_measurements": ["On 1 measured peak cross section of a transition metal's compound, BEB on Hartree–Fock's levels is off by 0.30 Å² (2.0%), but that is too few to judge. BEB on G₀W₀'s levels is off by 9.7%.", "The rates, and the cross sections away from the peak, aren't checked.", "On 23 measured first photoelectron bands of transition metals' compounds (mostly closed shells), G₀W₀ is off by a mean of 0.25 eV (2.6%) and at most 0.7 eV, which passes the limit of 5% that was set beforehand. Their deeper levels aren't checked.", "On 16 measured polarisabilities (of hydrides, halides, three metallocenes and OsO4), ωB97M-V is off by a mean of 0.31 Å³ (3.6%), which passes the limit of 6% that was set beforehand, as do its trends. It had no case like this one, so this counts as unchecked."], "vertical_ionisation_energy_eV": {"ωB97M-V": 9.06, "PBE0-D3(BJ)": 8.92, "r²SCAN-D4": 8.57, "B2GP-PLYP-D3(BJ)": 8.8, "CCSD(T)": 8.91}, "Hartree–Fock_orbitals_[binding_eV,kinetic_eV,electrons]": [[11.8, 68.3, 1, "moved to the ionisation energy"], [13.0, 43.8, 1], [13.4, 44.2, 1], [16.8, 78.8, 2], [17.0, 85.2, 6], [17.3, 59.4, 2], [17.9, 77.0, 2], [18.5, 82.7, 3], [18.9, 72.2, 3], [19.7, 75.6, 6], [20.0, 39.5, 1], [20.6, 78.6, 2], [20.7, 44.6, 1], [32.2, 52.1, 2], [41.6, 108.0, 2], [42.7, 105.8, 4], [43.7, 104.7, 2], [57.1, 50.5, 2], [59.2, 50.3, 4], [98.8, 36.9, 2], [425.0, 601.9, 2], [715.6, 1013.4, 8]], "BEB_cross_section_Å²": {"10 eV": 0.046, "12 eV": 0.148, "15 eV": 0.384, "20 eV": 1.27, "30 eV": 4.22, "50 eV": 7.44, "70 eV": 8.82, "100 eV": 9.48, "200 eV": 8.69, "500 eV": 5.73, "1000 eV": 3.65}, "its_peak": {"eV": 112, "Å²": 9.52}, "BEB_rate_coefficient_for_Maxwellian_electrons_m³_per_s": {"kT = 2 eV": {"value": 8.3e-17, "with_the_methods'_highest_and_lowest_ionisation_energies": [8.3e-17, 1.1e-16]}, "kT = 3 eV": {"value": 7e-16, "with_the_methods'_highest_and_lowest_ionisation_energies": [7e-16, 8.1e-16]}, "kT = 5 eV": {"value": 5.7e-15, "with_the_methods'_highest_and_lowest_ionisation_energies": [5.7e-15, 6.1e-15]}, "kT = 10 eV": {"value": 4.1e-14, "with_the_methods'_highest_and_lowest_ionisation_energies": [4.1e-14, 4.2e-14]}}, "on_G₀W₀'s_levels": {"G₀W₀_levels_[binding_eV,kinetic_eV,electrons,make-up]": [[8.8, 68.1, 1, "67% W 5d, 25% F 2p"], [12.0, 48.8, 2, "78% N 2p"], [14.3, 87.8, 3, "98% F 2p"], [14.7, 85.1, 6, "95% F 2p"], [15.2, 81.8, 1, "88% F 2p"], [15.6, 69.7, 2, "64% F 2p, 29% N 2p"], [15.9, 83.4, 3, "95% F 2p"], [16.3, 73.5, 1, "79% F 2p"], [16.5, 62.0, 2, "48% F 2p, 30% N 2p"], [17.0, 73.3, 6, "75% F 2p"], [17.9, 79.1, 2, "78% F 2p"], [18.6, 38.3, 2, "58% N 2p, 24% H 1s"], [27.9, 52.9, 2, "63% N 2s, 27% H 1s"], [35.7, 108.0, 3, "93% F 2s"], [36.5, 108.0, 3, "90% F 2s"], [37.3, 105.7, 2, "87% F 2s"], [51.5, 50.1, 2, "96% W 5p", "DFT's"], [52.7, 50.0, 4, "96% W 5p", "DFT's"], [88.0, 37.3, 2, "98% W 5s", "DFT's"], [393.6, 601.4, 2, "100% N 1s", "DFT's"], [673.9, 1012.9, 8, "100% F 1s", "DFT's"]], "BEB_cross_section_Å²": {"10 eV": 0.0626, "12 eV": 0.171, "15 eV": 0.561, "20 eV": 2.45, "30 eV": 6.02, "50 eV": 9.66, "70 eV": 11.1, "100 eV": 11.7, "200 eV": 10.5, "500 eV": 6.78, "1000 eV": 4.28}, "its_peak": {"eV": 104, "Å²": 11.7}, "BEB_rate_coefficient_for_Maxwellian_electrons_m³_per_s": {"kT = 2 eV": 1.3e-16, "kT = 3 eV": 1.1e-15, "kT = 5 eV": 9.1e-15, "kT = 10 eV": 5.9e-14}, "agreement": "Its first level, at 8.81 eV, is 2% below ωB97M-V's vertical ionisation energy without its spin–orbit shift. Its peak is 23% above that on Hartree–Fock's levels, and its rate at kT = 3 eV is 62% above theirs."}, "in_ωB97M-V": {"dipole_moment_D": 2.57, "mean_polarisability_Å³": 7.56}, "atoms_in_ωB97X-D3(BJ)_Å": "W 0.000 0.000 0.000; F -1.457 0.908 -0.814; F -1.176 -0.932 1.069; F 0.935 1.584 0.109; F 1.461 -0.918 0.795; N 0.333 -0.897 -1.623; H -0.223 -0.745 -2.455; H 1.081 -1.568 -1.734", "run_times": ["ωB97X-D3(BJ) relaxations of a neutral species, with its vibrations, and its single points in four functionals and with spin–orbit coupling, and its ions at that structure, its Hartree–Fock orbitals and its dipole in small fields, in PySCF (8 atoms): 895 s on 8 vCPUs (AMD EPYC).", "ωB97X-D3(BJ) single points of a neutral and its cation, with the neutral's Hartree–Fock orbitals and G0W0 levels, in PySCF (8 atoms): 48 s on 4 vCPUs (AMD EPYC)."]}